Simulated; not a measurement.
{"formula": "Al7BN8", "space_group": "Cm", "property": "a dopant's or impurity's charge states, levels and formation energy", "of": {"defect": "Ni on B's site"}, "series": ["Guests on B's site in Al7BN8 (Cm)", "Ni on B's site in different crystals"], "results": {"r²SCAN": {"method": {"name": "r²SCAN supercell at one k-point, searched from several starting structures in PBEsol, corrected for its size, and set against HSE06's band edges, with the energies of the states that are stable or nearly so from a larger supercell of 240 atoms", "program": "VASP 6.6.1 for the supercells and the alignment of the band edges, and our DFT code for the host's permittivities, gap in HSE06 and competing phases, with our own scripts for the search, the relaxations and the size correction", "known_error": "As it's run here, against 45 measured levels of 3d metals on a site (19 in Si or Ge), this method was 0.21 eV off on average, or 17% of the gap (101% at worst), and mostly too high, where guessing mid-gap is 24% off. Any that it didn't find in the gap (8) count as at its edge. That missed our pass mark, since it often mistook the change from one guest to another. As it's run here, 30 levels of 3d metals were 0.19 eV from measured ones on average, or 22% of their mean depth, and mostly too high. Any that it didn't find in the gap (1) count as at its edge. The tests of the method as it's run here weren't blind: the calculation, and our rules for which values count, were refined after results on those cases had been seen, though nothing was fitted to them. With earlier builds and no larger supercell, a blind test passed our mark on 28 levels of Ti to Cu, nearly all in tetrahedral semiconductors, whose depths were 0.18 eV from measured ones on average (21% of the mean depth), though both in gaps of over 3.5 eV were 0.8 eV too high. Formation energies were checked only for 8 interstitial 3d metals in Si, and were 0.43 eV (16%) from measured ones on average, and mostly too low.", "formation_energies": "They are VASP's, all lowered by 0.10 eV, which is our DFT code's difference from it on single points at a charge of −1, each with its own elements. That is because VASP's PAW files here are lighter."}, "values": {"host_band_gap_in_HSE06_eV": 5.08, "stable_charges": [1, 0, -1, -2], "further_charges_may_be_stable": true, "transition_levels": [{"charges": "+1/0", "above_valence_band_eV": 0.56, "below_conduction_band_eV": 4.53}, {"charges": "0/-1", "above_valence_band_eV": 2.11, "below_conduction_band_eV": 2.97}, {"charges": "-1/-2", "above_valence_band_eV": 4.21, "below_conduction_band_eV": 0.87}], "formation_energy_with_fermi_level_at_valence_band_top_eV": {"+2": 0.4, "+1": -0.23, "0": 0.33, "-1": 2.44, "-2": 6.66, "-3": 12.2}, "formation_energy_with_fermi_level_in_mid_gap_eV": -0.1, "growth_for_these_energies": {"favours_the_defect": "most", "chemical_potentials_from_elements_at_0_K_eV": {"Ni": 0.0, "B": -1.72}, "in_equilibrium_with": ["the phases into which the crystal would decompose, in its place", "N₂ gas at 1000 K and 1 bar", "elemental Ni", "solid BN from the Materials Project"]}, "unpaired_electrons": {"+1": 2, "0": 3, "-1": 2, "-2": 1}, "capture_of_a_carrier": {"charge_before": 0, "captures": "electron", "zero_phonon_line_eV": 2.97, "relaxation_energy_eV": 0.59, "mean_phonon_energy_meV": 87, "huang_rhys_factor": 6.8, "classical_barrier_to_nonradiative_capture_eV": 2.38, "emission_peak_if_radiative_eV": 2.38, "emission_width_at_300_K_eV": 0.55}}, "bader_charges": {"method": "Bader's partition of r²SCAN's density in our DFT code, on VASP's structures and spins, in units of e. They are usually much smaller than formal charges.", "by_the_cell's_charge": {"+1": {"guest": 1.2, "atom_that_it_replaces": 2.16, "nearest_neighbours": [{"element": "N", "count": 4, "mean_charge": -2.06, "in_the_perfect_crystal": -2.41}]}, "0": {"guest": 1.2, "atom_that_it_replaces": 2.16, "nearest_neighbours": [{"element": "N", "count": 4, "mean_charge": -2.19, "in_the_perfect_crystal": -2.41}]}, "−1": {"guest": 1.03, "atom_that_it_replaces": 2.16, "nearest_neighbours": [{"element": "N", "count": 4, "mean_charge": -2.33, "in_the_perfect_crystal": -2.41}]}, "−2": {"guest": 0.55, "atom_that_it_replaces": 2.16, "nearest_neighbours": [{"element": "N", "count": 4, "mean_charge": -2.38, "in_the_perfect_crystal": -2.41}]}}}, "second_code": {"method": "Our DFT code repeated the stable states in r²SCAN as single points on VASP's structures and spins, with its own PAW files and its own energies of the elements. It then searched each for a lower electronic state, with the spin free and the atoms held. The structures, the band edges, any change in a larger supercell and any hydrogen-like estimate are taken from the first calculation, so those aren't checked.", "levels_above_valence_band": {"(+1/0)": {"VASP_eV": 0.56, "dft_eV": 0.55, "difference_as_percent_of_the_gap": -0.2}, "(0/−1)": {"VASP_eV": 2.11, "dft_eV": 2.1, "difference_as_percent_of_the_gap": -0.2}, "(−1/−2)": {"VASP_eV": 4.21, "dft_eV": 4.24, "difference_as_percent_of_the_gap": 0.5}}, "formation_energy_from_the_elements_in_mid_gap": {"VASP_eV": 1.72, "dft_eV": 1.62, "difference_as_percent": -5.9}, "search_by_charge": {"+1": "It found no state more than 0.05 eV lower.", "0": "It found no state more than 0.05 eV lower.", "−1": "It found no state more than 0.05 eV lower.", "−2": "It found no state more than 0.05 eV lower."}}}, "HSE06": {"method": {"name": "HSE06 supercell at one k-point, with the atoms relaxed from where r²SCAN left them after a search in PBEsol, and also from where the other hybrid did, and corrected for its size, with r²SCAN's changes of energy in a larger supercell of 240 atoms", "program": "Our DFT code, after the semilocal runs in VASP 6.6.1, with our own scripts for the search, the relaxations and the size correction", "known_error": "As it's run here, against 45 measured levels of 3d metals on a site (19 in Si or Ge), this method was 0.18 eV off on average, or 16% of the gap (101% at worst), where guessing mid-gap is 24% off. Any that it didn't find in the gap (7) count as at its edge. That missed our pass mark, since it often mistook the change from one guest to another. As it's run here, 30 levels of 3d metals were 0.18 eV from measured ones on average, or 21% of their mean depth. Any that it didn't find in the gap (5) count as at its edge. The tests of the method as it's run here weren't blind: the calculation, and our rules for which values count, were refined after results on those cases had been seen, though nothing was fitted to them."}, "values": {"host_band_gap_eV": 5.04, "stable_charges": [0, -1, -2], "transition_levels": [{"charges": "0/-1", "above_valence_band_eV": 1.61, "below_conduction_band_eV": 3.44}, {"charges": "-1/-2", "above_valence_band_eV": 4.16, "below_conduction_band_eV": 0.88}], "capture_of_a_carrier": {"charge_before": 0, "captures": "electron", "zero_phonon_line_eV": 3.44, "relaxation_energy_eV": 0.72, "mean_phonon_energy_meV": 87, "huang_rhys_factor": 8.2, "classical_barrier_to_nonradiative_capture_eV": 2.57, "emission_peak_if_radiative_eV": 2.72, "emission_width_at_300_K_eV": 0.61}}}, "DD-RSH-CAM": {"method": {"name": "DD-RSH-CAM supercell at one k-point, with the atoms relaxed from where r²SCAN left them after a search in PBEsol, and corrected for its size, with r²SCAN's changes of energy in a larger supercell of 240 atoms", "program": "Our DFT code, after the semilocal runs in VASP 6.6.1, with our own scripts for the search, the relaxations and the size correction", "known_error": "As it's run here, against 42 measured levels of 3d metals on a site (19 in Si or Ge), this method was 0.23 eV off on average, or 19% of the gap (89% at worst), where guessing mid-gap is 24% off. Any that it didn't find in the gap (7) count as at its edge. That missed our pass mark, since it often mistook the change from one guest to another. It gave no value for 3 more. As it's run here, 27 levels of 3d metals were 0.44 eV from measured ones on average, or 51% of their mean depth. We count that as a miss. Any that it didn't find in the gap (7) count as at its edge. It gave no value for 3 more, which may be the harder ones. The tests of the method as it's run here weren't blind: the calculation, and our rules for which values count, were refined after results on those cases had been seen, though nothing was fitted to them."}, "values": {"host_band_gap_eV": 5.89, "stable_charges": null, "transition_levels": [{"charges": "0/-1", "above_valence_band_eV": 1.7, "below_conduction_band_eV": 4.19}, {"charges": "-1/-2", "above_valence_band_eV": 5.87, "below_conduction_band_eV": 0.03}], "capture_of_a_carrier": {"charge_before": 0, "captures": "electron", "zero_phonon_line_eV": 4.19, "relaxation_energy_eV": 0.88, "mean_phonon_energy_meV": 88, "huang_rhys_factor": 10.0, "classical_barrier_to_nonradiative_capture_eV": 3.13, "emission_peak_if_radiative_eV": 3.31, "emission_width_at_300_K_eV": 0.68}}}}, "agreement": "The functionals r²SCAN and HSE06 agree that this defect can turn negative (an acceptor level), but not on whether it can also turn positive (a donor level): in r²SCAN it is stable at a charge of +1, 0, −1 and −2; in HSE06 at 0, −1 and −2. A level counts here however deep it is, and needn't dope the crystal. Further charges may be stable in r²SCAN. The defect has no settled list of charges in DD-RSH-CAM. Of the levels that can be compared, (−1/−2) differs most: r²SCAN, HSE06 and DD-RSH-CAM put it 83%, 83% and 100% of the way up their gaps, and differ by 17% of the gap. These results aren't independent: the hybrids start from r²SCAN's structures and spins, or from each other's, and try no other charge, and r²SCAN takes HSE06's band edges.", "formation_energy_from_the_elements_in_mid_gap": {"about": "The guest comes from its element at 0 K, and any atom that it replaces returns to its own, so no compound limits their chemical potentials. The Fermi level is in the middle of HSE06's gap, and each method has its own lowest charge there. The elements have r²SCAN's structures and magnetic orders in each method, but for weak moments and moves worth under 0.05 eV, and any change that r²SCAN found in a larger supercell is added in each. Unless it's noted otherwise, the r²SCAN and rev-vdW-DF2 values are VASP's, shifted by our DFT code's difference from it on single points in r²SCAN. The HSE06 value comes from the same code and supercells as its levels, with no dispersion forces. The rev-vdW-DF2 value comes from single points in VASP on r²SCAN's structures and spins, at each charge within 0.5 eV of the lowest in r²SCAN. HSE06's and rev-vdW-DF2's formation energies haven't been checked against measurements. HSE06's value rests on elemental Ni, and a hybrid is poorly suited to a magnetic metal.", "r²SCAN": {"program": "VASP, shifted towards our DFT code", "charge": -1, "energy_eV": 1.62}, "HSE06": {"program": "our DFT code", "charge": -1, "energy_eV": 0.82, "by_charge_with_fermi_level_at_valence_band_top_eV": {"0": 1.74, "−1": 3.34, "−2": 7.51}}, "rev-vdW-DF2": {"program": "VASP, shifted towards our DFT code", "charge": -1, "energy_eV": 2.48}, "agreement": {"on_the_sign": "they agree", "spread_eV": 1.66, "spread_as_percent_of_the_mean_size": 101}}, "explaining_quantities": {"about": "These are for the first supercell, and the charges that came out stable, except those whose energy is only an estimate. Each functional relaxes from the last one's structure, and stops once it's predicted to gain under 8 meV more (16 in r²SCAN, after its first step), so distances may be a few hundredths of an Å off its own minimum, or still the last one's. One k-point can split bonds that should be equal, by as much as 6% for a soft centre in a narrow gap, and so a splitting of that size doesn't show a real distortion. A guest's move off its site may be false too. Orbitals are Kohn–Sham ones at the supercell's one k-point, which misses the band edges, and count from that functional's own valence-band top with no correction for the cell's charge, so they aren't transition levels. The nearest atoms needn't all be bonded.", "host_band_edges_on_r²SCAN's_structure_with_the_mean_potentials_aligned": {"r²SCAN": {"valence_band_top_eV": 0.0, "conduction_band_bottom_eV": 4.35}, "HSE06": {"valence_band_top_eV": -0.65, "conduction_band_bottom_eV": 4.43}}, "host_static_permittivity_in_r²SCAN_principal_values": [8.9, 9.5, 9.6], "r²SCAN": {"moments_and_shares": "within VASP's atomic spheres", "nearest_atoms_of_the_replaced_atom_Å": {"N": [1.63, 1.68, 1.71, 1.71]}, "by_charge": {"+1": {"nearest_atoms_Å": {"N": [1.9, 1.93, 1.93, 1.94]}, "guest_off_its_site_Å": 0.09, "largest_move_of_a_host_atom_Å": 0.26, "the_cell's_moment_μB": 2, "moment_on_the_guest_μB": 1.39, "highest_filled_orbital": {"eV": -0.2, "percent_on_the_guest": 10}, "lowest_empty_orbital": {"eV": 0.12, "percent_on_the_guest": 32}}, "0": {"nearest_atoms_Å": {"N": [1.94, 1.96, 1.97, 1.97]}, "guest_off_its_site_Å": 0.07, "largest_move_of_a_host_atom_Å": 0.28, "the_cell's_moment_μB": 3, "moment_on_the_guest_μB": 1.79, "highest_filled_orbital": {"eV": 0.08, "percent_on_the_guest": 26}, "lowest_empty_orbital": {"eV": 1.49, "percent_on_the_guest": 73}}, "-1": {"nearest_atoms_Å": {"N": [2.03, 2.04, 2.04, 2.04]}, "guest_off_its_site_Å": 0.13, "largest_move_of_a_host_atom_Å": 0.41, "the_cell's_moment_μB": 2, "moment_on_the_guest_μB": 1.57, "highest_filled_orbital": {"eV": 1.27, "percent_on_the_guest": 71}, "lowest_empty_orbital": {"eV": 2.85, "percent_on_the_guest": 87}}, "-2": {"nearest_atoms_Å": {"N": [2.03, 2.05, 2.05, 2.4]}, "guest_off_its_site_Å": 0.31, "largest_move_of_a_host_atom_Å": 0.47, "the_cell's_moment_μB": 1, "moment_on_the_guest_μB": 0.93, "highest_filled_orbital": {"eV": 3.08, "percent_on_the_guest": 89}, "lowest_empty_orbital": {"eV": 4.33, "percent_on_the_guest": 90}}}}, "HSE06": {"moments_and_shares": "Hirshfeld's and Voronoi's, in our DFT code", "nearest_atoms_of_the_replaced_atom_Å": {"N": [1.63, 1.68, 1.71, 1.71]}, "by_charge": {"0": {"nearest_atoms_Å": {"N": [1.94, 1.95, 1.96, 1.96]}, "guest_off_its_site_Å": 0.07, "largest_move_of_a_host_atom_Å": 0.29, "the_cell's_moment_μB": 3, "moment_on_the_guest_μB": 1.97, "highest_filled_orbital": {"eV": -0.08, "percent_on_the_guest": 6}, "lowest_empty_orbital": {"eV": 2.69, "percent_on_the_guest": 62}}, "-1": {"nearest_atoms_Å": {"N": [2.03, 2.04, 2.05, 2.06]}, "guest_off_its_site_Å": 0.12, "largest_move_of_a_host_atom_Å": 0.42, "the_cell's_moment_μB": 2, "moment_on_the_guest_μB": 1.69, "highest_filled_orbital": {"eV": 0.63, "percent_on_the_guest": 37}, "lowest_empty_orbital": {"eV": 4.45, "percent_on_the_guest": 74}}, "-2": {"nearest_atoms_Å": {"N": [2.06, 2.08, 2.08, 2.39]}, "guest_off_its_site_Å": 0.27, "largest_move_of_a_host_atom_Å": 0.49, "the_cell's_moment_μB": 1, "moment_on_the_guest_μB": 0.95, "highest_filled_orbital": {"eV": 2.67, "percent_on_the_guest": 75}, "lowest_empty_orbital": {"eV": 5.87, "percent_on_the_guest": 1}}}}, "DD-RSH-CAM": {"moments_and_shares": "Hirshfeld's and Voronoi's, in our DFT code", "nearest_atoms_of_the_replaced_atom_Å": {"N": [1.63, 1.68, 1.71, 1.71]}, "by_charge": {"+3": {"is_settled": false, "nearest_atoms_Å": {"N": [1.89, 1.9, 1.91, 2.09]}, "guest_off_its_site_Å": 0.17, "largest_move_of_a_host_atom_Å": 0.92, "the_cell's_moment_μB": 0, "moment_on_the_guest_μB": 2.21, "highest_filled_orbital": {"eV": -0.21, "percent_on_the_guest": 0}, "lowest_empty_orbital": {"eV": 1.79, "percent_on_the_guest": 8}}, "0": {"is_settled": false, "nearest_atoms_Å": {"N": [1.94, 1.94, 1.95, 1.95]}, "guest_off_its_site_Å": 0.07, "largest_move_of_a_host_atom_Å": 0.27, "the_cell's_moment_μB": 3, "moment_on_the_guest_μB": 2.3, "highest_filled_orbital": {"eV": -0.17, "percent_on_the_guest": 1}, "lowest_empty_orbital": {"eV": 4.48, "percent_on_the_guest": 66}}, "-1": {"is_settled": false, "nearest_atoms_Å": {"N": [2.06, 2.06, 2.08, 2.08]}, "guest_off_its_site_Å": 0.11, "largest_move_of_a_host_atom_Å": 0.43, "the_cell's_moment_μB": 2, "moment_on_the_guest_μB": 1.84, "highest_filled_orbital": {"eV": 0.19, "percent_on_the_guest": 7}, "lowest_empty_orbital": {"eV": 6.73, "percent_on_the_guest": 4}}, "-2": {"is_settled": false, "nearest_atoms_Å": {"N": [2.09, 2.11, 2.11, 2.37]}, "guest_off_its_site_Å": 0.24, "largest_move_of_a_host_atom_Å": 0.51, "the_cell's_moment_μB": 1, "moment_on_the_guest_μB": 1.0, "highest_filled_orbital": {"eV": 2.66, "percent_on_the_guest": 74}, "lowest_empty_orbital": {"eV": 6.79, "percent_on_the_guest": 0}}}}}, "structure": {"host": {"relaxed_in": "r²SCAN", "relaxed_by": "our DFT code", "cell": {"a": 9.766, "b": 6.092, "c": 7.183, "beta": 132.7}, "sites": [["Al", "2a", 0, 0, 0], ["Al", "2a", 0.0951, 0, 0.6771], ["Al", "2a", 0.5158, 0, 0.004], ["Al", "4b", 0.2637, 0.2519, 0.5113], ["Al", "4b", 0.3422, 0.2447, 0.1726], ["B", "2a", 0.5887, 0, 0.6741], ["N", "2a", 0.3234, 0, 0.0039], ["N", "2a", 0.4203, 0, 0.671], ["N", "2a", 0.7938, 0, 0.9766], ["N", "2a", 0.9055, 0, 0.6749], ["N", "4b", 0.0727, 0.2707, 0.5221], ["N", "4b", 0.1504, 0.2458, 0.1743]], "starting_structure": "an ordered model of a disordered alloy, made by putting other elements into a structure from the Materials Project or the Crystallography Open Database and relaxing it with the learned potential PET-OMat"}, "defect_in_r²SCAN": {"supercell_vectors_Å": [[9.766, 0.0, 0.005], [4.883, -9.137, 0.003], [-0.018, 0.0, -10.558]], "the_16_nearest_atoms_from_the_guest_by_charge_Å": {"+1": [["N", -1.9, 0.0, 0.0], ["N", 0.48, 0.0, 1.86], ["N", 0.55, -1.61, -0.91], ["N", 0.56, 1.61, -0.91], ["N", 2.93, 0.0, 0.03], ["Al", 2.38, 0.0, 1.8], ["Al", 2.46, -1.55, -0.86], ["Al", 2.46, 1.56, -0.86], ["Al", -2.45, 0.0, 1.82], ["Al", -2.52, 1.58, -0.87], ["Al", -2.52, -1.58, -0.87], ["Al", -0.06, -1.53, -2.7], ["Al", -0.06, 1.53, -2.7], ["Al", -0.05, -3.12, 0.04], ["Al", -0.05, 3.12, 0.04], ["Al", -0.06, 1.6, 2.72]], "0": [["N", -1.94, 0.0, 0.0], ["N", 0.54, 0.0, 1.88], ["N", 0.61, 1.63, -0.92], ["N", 0.61, -1.63, -0.91], ["N", 2.98, 0.0, 0.02], ["Al", 2.41, 0.0, 1.79], ["Al", -2.44, 0.0, 1.79], ["Al", 2.49, -1.56, -0.87], ["Al", 2.49, 1.55, -0.87], ["Al", -2.51, -1.56, -0.86], ["Al", -2.51, 1.56, -0.86], ["Al", -0.03, -1.54, -2.68], ["Al", -0.03, 1.53, -2.68], ["Al", -0.02, 3.11, 0.03], ["Al", -0.02, -3.11, 0.03], ["Al", -0.02, 1.58, 2.71]], "-1": [["N", -2.03, 0.03, 0.03], ["N", 0.5, 0.05, 1.98], ["N", 0.59, -1.71, -0.95], ["N", 0.58, 1.73, -0.92], ["N", 2.92, 0.03, 0.05], ["Al", 2.34, 0.04, 1.83], ["Al", 2.43, -1.54, -0.85], ["Al", 2.42, 1.59, -0.84], ["Al", -0.07, -1.52, -2.65], ["Al", -2.48, 0.04, 1.8], ["Al", -0.07, 1.57, -2.63], ["Al", -2.55, -1.51, -0.82], ["Al", -0.06, -3.09, 0.04], ["Al", -2.55, 1.57, -0.81], ["Al", -0.07, -1.53, 2.74], ["Al", -0.07, 3.14, 0.05]], "-2": [["N", -2.01, 0.01, 0.28], ["N", 0.7, -1.79, -0.69], ["N", 0.7, 1.8, -0.69], ["N", 0.6, 0.0, 2.32], ["Al", 0.0, -1.5, -2.35], ["Al", 0.0, 1.51, -2.34], ["Al", -2.46, -1.54, -0.56], ["Al", -2.46, 1.55, -0.56], ["Al", 2.51, -1.56, -0.58], ["Al", 2.51, 1.57, -0.58], ["N", 3.02, 0.01, 0.31], ["Al", 0.02, -3.11, 0.32], ["Al", 0.02, 3.12, 0.32], ["Al", -2.38, 0.01, 2.05], ["Al", 2.4, 0.0, 2.08], ["N", 0.65, 0.0, -3.25]]}}}, "notes": {"on all the methods": ["Charges from +3 to −3 were calculated, in a supercell of 96 atoms whose images lie 9.8 Å apart. There, at one mean-value k-point, away from Γ, VASP relaxed 90 defect structures with PBEsol, and then, with r²SCAN, the best at each charge that the defect held. A relaxation stops, often at its first step in the second functional, once it is predicted to gain under 4 meV more in the first or 8 meV in the second (16 after its first step), and that gain is counted. One that runs out of steps may have up to 50 meV left. The size correction (after Kumagai and Oba) uses a static permittivity of 8.9 to 9.6 by axis. Of the structures in PBEsol, 36 began from random distortions, at charges of +1, 0, −1, −2 and −3. Where PBEsol left other forms near the best there, the lowest few were relaxed in r²SCAN too. Last, six in PBEsol began from the best structure of a nearby charge. That stage found no clearly lower state that is counted.", "Only the nearest neighbours are listed, so longer bonds may be left out.", "Every value leaves out spin–orbit coupling, which in r²SCAN hardly changes the host's gap.", "The host was relaxed with its symmetry kept. On a coarser k-mesh that both codes took, VASP's gap with the supercell's PAW files differs from our DFT code's in HSE06 by −0.005 eV (−0.1%), and in DD-RSH-CAM by −0.019 eV (−0.3%).", "DD-RSH-CAM's share of exact exchange comes from the electronic permittivity in r²SCAN, and wasn't made self-consistent. Fitted to the screening in the random-phase approximation on r²SCAN's bands, its inverse range is 1.45 Å⁻¹.", "The search can still miss a lower structure. In 91 settled defects of a random sample, twelve further random starting structures at each charge that they held lowered the least energy at some Fermi level by over 0.1 eV in 11, in r²SCAN's first supercell. The median of those falls was 0.4 eV (17% of the gap), and the largest 1.9 eV. Counting unstable charges too, 27 of 424 states fell by over 0.1 eV. This record's values include no such further random structures.", "To scale any error here, 0.1 eV is 2% of this crystal's gap in HSE06. The tests and other runs of ours that the methods' notes cite mostly used earlier builds of the programs."], "on r²SCAN": ["Aligned by the mean electrostatic potential, HSE06's valence-band top lies 0.65 eV below r²SCAN's, and its conduction-band bottom 0.08 eV above r²SCAN's, whose gap is 4.35 eV with the supercell's settings. Unless it is said below, a deep level stays put while those edges move, so its depth changes by that edge's shift.", "With r²SCAN, VASP also relaxed the states that are stable or nearly so in a larger supercell, of 240 atoms whose images lie 14.4 Å apart, and corrected them likewise. That changed their energies by −0.02 eV at +1, −0.04 eV at 0, −0.11 eV at −1 and −0.19 eV at −2. The results include those changes, while the structures and the relaxation that follows a capture are the first cell's. Any other charge takes the change of the nearest one that was repeated. Counting from the valence-band top, the first cell alone gave (+1/0) at 0.57 eV; (0/−1) at 2.18 eV; (−1/−2) at 4.29 eV. A still larger cell might move the formation energy by up to as much again, either way.", "Where one more hole or electron leaves the structure and the other spins much as they were, the number of such carriers that are taken to move with their band edge grows by at most one, and beyond the stable charges it doesn't fall. ", "At a charge of −1, with two unpaired electrons and 86% of the atoms' spin on one Ni, it has 4 N at 2.04 Å, where B had 4 N at 1.63 to 1.71 Å. At a charge of −2, with one unpaired electron and 92% of the atoms' spin on one Ni, it has 4 N at 2.03 to 2.40 Å, where B had 4 N at 1.63 to 1.71 Å, and lies 0.3 Å off the site. At a charge of 0, with three unpaired electrons and 69% of the atoms' spin on one Ni, it has 4 N at 1.96 Å, where B had 4 N at 1.63 to 1.71 Å. At a charge of +1, with two unpaired electrons and 68% of the atoms' spin on one Ni, it has 4 N at 1.90 to 1.94 Å, where B had 4 N at 1.63 to 1.71 Å.", "These energies put the crystal 135 meV per atom above its competing phases of other formulas, so it is taken as level with them, which narrows the chemical potentials' range or fixes them.", "At a charge of 0 the defect can capture an electron from the conduction-band bottom, which frees 2.97 eV. The atoms then move, by 0.9 amu^½ Å in mass-weighted distance, and give 0.59 eV to phonons, so the emission peaks at 2.38 eV. Of that relaxation, 0.23 eV is the correction for the cell's size, mostly for the ions' polarisation beyond it. The motion and its forces are only those within the cell. By the forces that set off that motion, the phonons' mean energy is 87 meV, and so the Huang–Rhys factor is 6.8. That makes the band 0.54 eV wide at half its height in the cold, and 0.55 eV at 300 K. The two states' parabolas cross 2.4 eV up, which is the classical barrier to capture without light. Any error in HSE06's gap passes into these energies. Stiff modes rule the phonons' mean energy, so the Huang–Rhys factor is a lower bound. This isn't the light of a transition within Ni's own d or f shells, which wasn't calculated. The electron is taken from its band's edge, though by this method it first traps itself in this crystal, by perhaps 0.32 eV, which would lower the zero-phonon line by as much. In our tests of an earlier version of this method in GaN, emission peaks were 0.15 to 0.9 eV too low, or 4 to 26% of its gap.", "Where Ni has a partly filled d or f shell, its levels are less sure, since r²SCAN misplaces such a shell. At a charge of +3 a state with two unpaired electrons lay lowest in PBEsol, but had some of its charge in a band. So the one that was kept, with no unpaired electrons, may be an excited state, and that charge more stable than it seems.", "With the Fermi level at the valence-band top, the formation energy is 0.97 eV at a charge of +3. By these runs that charge is never stable, and in a larger cell the defect may not keep it.", "N₂ is taken as no richer than at 1000 K and 1 bar, and all else is at 0 K. With the Fermi level less than 0.23 eV above the valence-band top, or less than 2.64 eV below the conduction-band bottom, its energy is below zero, so it would form until it had pushed the Fermi level back. No growth is in equilibrium with so unstable a crystal. ", "The supercell's shape and volume were held, and the strain around this Ni reaches its images, so the formation energies may be too high or too low.", "At a charge of +2, where it isn't stable, the last carriers may be the band's own, which only so small a cell holds near the defect. The level (+1/0) lies inside r²SCAN's own valence band, and would leave the gap if it moved with that edge to HSE06's. HSE06 often makes so wide a gap too narrow, by a few tenths of an eV or, in the widest, by over 2 eV, so levels may lie further from one edge or both than is given, and one just inside the true gap may be missed. The edges' error also passes into the formation energies of charged states, and of those with a shallow or localised carrier.", "The chemical potentials rest on energies at 0 K in r²SCAN, by our DFT code, of the elements, the host and any competing phases, each relaxed within its symmetry and searched for lower magnetic states in small cells. Those phases were picked from lists of known and predicted crystals by earlier calculations and learned potentials' estimates, so one may have been missed. Unmeasured cells that seem to be only the host with a little of the guest weren't counted."], "on HSE06": ["Our DFT code then relaxed the perfect cell and eleven of the defect's structures in HSE06, on the same lattice. The perfect cell's atoms moved by up to 0.01 Å, which gained 0.01 eV, and the defect's structures were given the same moves beforehand. The valence-band top and the gap of 5.04 eV are HSE06's by our DFT code for the crystal's own cell, whose atoms were relaxed likewise, but on a k-mesh and with its symmetry kept. That narrowed the gap by 0.04 eV.", "At each structure's end our DFT code searched for a lower electronic state, with the net spin free. The atoms were held in that search, so it can miss a state that is lower only once they have moved. For the states that count it found none more than 0.03 eV lower.", "At a charge of +3 the defect was also relaxed from the structure and spin that it has in DD-RSH-CAM, which gave the state that counts, whose gain on relaxing is from there. At a charge of +2 the defect was also relaxed from the structure and spin that it has in DD-RSH-CAM, which gave the state that counts, whose gain on relaxing is from there.", "With r²SCAN, VASP also relaxed the states that are stable or nearly so in a larger supercell, of 240 atoms whose images lie 14.4 Å apart, and corrected them likewise. That changed their energies by −0.02 eV at +1, −0.04 eV at 0, −0.11 eV at −1 and −0.19 eV at −2. HSE06 wasn't run in that cell, and its energies at those charges are given the same changes. Any other charge takes the change of the nearest one that was repeated.", "As the Fermi level rises through the gap, the defect's charge goes from 0 to −1, then −2. (0/−1) lies 1.61 eV above the valence-band top and 3.44 eV below the conduction-band bottom. (−1/−2) lies 4.16 eV above the valence-band top and 0.88 eV below the conduction-band bottom. No positive state was found to be stable in the gap (though the crossing (+1/0) lies only 0.05 eV inside the valence band).", "Counting from the valence-band top, the study from r²SCAN's energies, in HSE06's gap of 5.08 eV on r²SCAN's structure, has (+1/0) at 0.56 eV; (0/−1) at 2.11 eV; (−1/−2) at 4.21 eV.", "At a charge of −1, with two unpaired electrons and 84% of the atoms' spin on one Ni, it has 4 N at 2.03 to 2.06 Å, where B had 4 N at 1.63 to 1.71 Å. At a charge of 0, with three unpaired electrons and 65% of the atoms' spin on one Ni, it has 4 N at 1.95 Å, where B had 4 N at 1.63 to 1.71 Å. At a charge of −2, with one unpaired electron and 91% of the atoms' spin on one Ni, it has 4 N at 2.06 to 2.39 Å, where B had 4 N at 1.63 to 1.71 Å, and lies 0.3 Å off the site.", "The defect's own relaxation in HSE06 gained 0.11 eV at +3, 0.10 eV at +2, 0.02 eV at +1, 0.01 eV at 0, 0.01 eV at −1, 0.02 eV at −2 and 0.03 eV at −3.", "At a charge of 0 the defect can capture an electron from the conduction-band bottom, which frees 3.44 eV. The atoms then move, by 0.9 amu^½ Å in mass-weighted distance, and give 0.72 eV to phonons, so the emission peaks at 2.72 eV. Of that relaxation, 0.24 eV is the correction for the cell's size, mostly for the ions' polarisation beyond it. The motion and its forces are only those within the cell. By the forces that set off that motion, the phonons' mean energy is 87 meV, and so the Huang–Rhys factor is 8.2. That makes the band 0.59 eV wide at half its height in the cold, and 0.61 eV at 300 K. The two states' parabolas cross 2.6 eV up, which is the classical barrier to capture without light. Any error in HSE06's gap passes into these energies. Stiff modes rule the phonons' mean energy, so the Huang–Rhys factor is a lower bound. This isn't the light of a transition within Ni's own d or f shells, which wasn't calculated. This hybrid's light, as it's calculated here, wasn't checked against measurement.", "Where Ni has a partly filled d or f shell, its levels are less sure, since its starting structures and spins come from semilocal functionals, and a hybrid too can misplace such a shell.", "HSE06 often makes so wide a gap too narrow, by a few tenths of an eV or, in the widest, by over 2 eV, so levels may lie further from one edge or both than is given, and one just inside the true gap may be missed."], "on DD-RSH-CAM": ["Our DFT code then relaxed the perfect cell and nine of the defect's structures in DD-RSH-CAM, on the same lattice. The perfect cell's atoms hardly moved. The valence-band top and the gap of 5.89 eV are DD-RSH-CAM's by our DFT code for the crystal's own cell, whose atoms were relaxed likewise, but on a k-mesh and with its symmetry kept. That hardly changed the gap. DD-RSH-CAM's share of exact exchange falls from 100% at short range to 23% at long range, which is the inverse of the crystal's electronic permittivity, and is half way between at 0.3 Å.", "At a charge of +3 the last holes include some on the host's atoms, up to 6.6 Å from the guest. Where we could compare them in other crystals, most such distant holes were hardly deeper, if at all, than one that is trapped in the perfect crystal. So that charge isn't counted. Whether a charge more positive than 0 is stable isn't known.", "At each structure's end our DFT code searched for a lower electronic state, with the net spin free. The atoms were held in that search, so it can miss a state that is lower only once they have moved. At a charge of +3 the state that counts is that search's, with opposed moments and no net spin, and lies 3.28 eV below the state with no net spin from which the search began, which is part of its gain on relaxing.", "With r²SCAN, VASP also relaxed the states that are stable or nearly so in a larger supercell, of 240 atoms whose images lie 14.4 Å apart, and corrected them likewise. That changed their energies by −0.02 eV at +1, −0.04 eV at 0, −0.11 eV at −1 and −0.19 eV at −2. DD-RSH-CAM wasn't run in that cell, and its energies at those charges are given the same changes. Any other charge takes the change of the nearest one that was repeated.", "As the Fermi level rises through the gap, the defect's charge seems to go from +3 to 0, then −1, then −2. (+3/0) isn't settled, and came out 0.28 eV above the valence-band top and 5.61 eV below the conduction-band bottom. It takes more than one electron at once (negative U), and there the charge +2 lies 0.09 eV higher and +1 lies 0.11 eV higher. (0/−1) lies 1.70 eV above the valence-band top and 4.19 eV below the conduction-band bottom. (−1/−2) lies 5.87 eV above the valence-band top and 0.03 eV below the conduction-band bottom.", "Counting from the valence-band top, the study from r²SCAN's energies, in HSE06's gap of 5.1 eV, has (+1/0) at 0.56 eV; (0/−1) at 2.11 eV; (−1/−2) at 4.21 eV. That puts (+1/0) 4.53 eV, (0/−1) 2.97 eV and (−1/−2) 0.87 eV below HSE06's conduction-band bottom.", "At a charge of −1, with two unpaired electrons and 92% of the atoms' spin on one Ni, it has 4 N at 2.06 to 2.08 Å, where B had 4 N at 1.63 to 1.71 Å. At a charge of 0, with three unpaired electrons and 76% of the atoms' spin on one Ni, it has 4 N at 1.95 Å, where B had 4 N at 1.63 to 1.71 Å. At a charge of −2, with one unpaired electron and 93% of the atoms' spin on one Ni, it has 4 N at 2.09 to 2.37 Å, where B had 4 N at 1.63 to 1.71 Å. At a charge of +3, it has 4 N at 1.89 to 2.09 Å, where B had 4 N at 1.63 to 1.71 Å, and one Al atom has moved 0.9 Å off its site.", "The defect's own relaxation in DD-RSH-CAM gained 3.53 eV at +3, 0.55 eV at +2, 0.13 eV at +1, 0.02 eV at 0, 0.04 eV at −1, 0.07 eV at −2 and 0.08 eV at −3.", "At a charge of 0 the defect can capture an electron from the conduction-band bottom, which frees 4.19 eV. The atoms then move, by 1.1 amu^½ Å in mass-weighted distance, and give 0.88 eV to phonons, so the emission peaks at 3.31 eV. Of that relaxation, 0.24 eV is the correction for the cell's size, mostly for the ions' polarisation beyond it. The motion and its forces are only those within the cell. By the forces that set off that motion, the phonons' mean energy is 88 meV, and so the Huang–Rhys factor is 10.0. That makes the band 0.65 eV wide at half its height in the cold, and 0.68 eV at 300 K. The two states' parabolas cross 3.1 eV up, which is the classical barrier to capture without light. Any error in DD-RSH-CAM's gap passes into these energies. Stiff modes rule the phonons' mean energy, so the Huang–Rhys factor is a lower bound. This isn't the light of a transition within Ni's own d or f shells, which wasn't calculated. This hybrid's light, as it's calculated here, wasn't checked against measurement.", "Where Ni has a partly filled d or f shell, its levels are less sure, since its starting structures and spins come from semilocal functionals, and a hybrid too can misplace such a shell. That near the valence-band top, and at so high a charge, (+3/0) may not lie in the gap at all, given the error of the correction for the cell's size. That near the conduction-band bottom, and at so high a charge, (−1/−2) may not lie in the gap at all, given the error of the correction for the cell's size.", "The search can miss holes that are trapped on separate anions, and the hybrid was given a further start for them only where its notes say so, on one choice of atoms. So a state with several holes may lie lower than any here, by some tenths of an eV or more, which would move or add levels on the valence band's side."]}, "run_times": ["HSE06 single point, with a search for lower states, in our DFT code, 2 runs (96 atoms): 156 to 1,491 s each on 8 vCPUs (AMD EPYC, Intel Xeon).", "HSE06 relaxation, with a search for lower states, in our DFT code, 12 runs (96 atoms): 151 to 7,411 s each on 8 vCPUs (AMD EPYC, Intel Xeon).", "HSE06 band edges of the host in our DFT code (16 atoms): 18 s on 16 vCPUs (AMD EPYC).", "HSE06 relaxation of the host's own cell in our DFT code (16 atoms): 50 s on 8 vCPUs (AMD EPYC).", "HSE06 band edges of the host in our DFT code (16 atoms): 128 s on 8 vCPUs (Intel Xeon).", "DD-RSH-CAM single point, with a search for lower states, in our DFT code, 2 runs (96 atoms): 243 to 3,097 s each on 8 vCPUs (AMD EPYC, Intel Xeon).", "DD-RSH-CAM relaxation, with a search for lower states, in our DFT code, 11 runs (96 atoms): 151 to 13,943 s each on 8 vCPUs (AMD EPYC, Intel Xeon).", "DD-RSH-CAM band edges of the host in our DFT code (16 atoms): 27 s on 16 vCPUs (AMD EPYC).", "DD-RSH-CAM relaxation of the host's own cell in our DFT code (16 atoms): 93 s on 8 vCPUs (AMD EPYC).", "DD-RSH-CAM band edges of the host in our DFT code (16 atoms): 83 s on 8 vCPUs (AMD EPYC).", "HSE06 single point of a reference in our DFT code, 2 runs (1 to 12 atoms): 19 to 205 s each on 8 vCPUs (AMD EPYC, Intel Xeon).", "r²SCAN single point, with a search for lower states, in our DFT code, 5 runs (96 atoms): 30 to 508 s each on 8 vCPUs (AMD EPYC, Intel Xeon).", "r²SCAN single point of a reference in our DFT code, 2 runs (1 to 12 atoms): 3 to 12 s each on 8 vCPUs (AMD EPYC, Intel Xeon)."]}